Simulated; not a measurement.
{"formula": "LiVO2", "space_group": "R-3m", "property": "sound speeds, the Debye temperature, and rough estimates of the thermal conductivity", "method": {"name": "Christoffel's equation for sound, starting from the crystal as relaxed in r²SCAN+D3", "program": "dft", "run_in": "r²SCAN+D3", "by_quantity": ["Debye temperature, longitudinal speed of sound, transverse speed of sound: r²SCAN+D3, from the elastic constants"], "in_general": "The elastic constants, from strained cells in the ground state's own method, give the speeds and the Debye temperature. Cahill's model gives the conductivity of a glass, and Slack's formula a rough one for the crystal, with no scattering calculated and the anharmonicity guessed from Poisson's ratio. In our test on 51 measured crystals, with r²SCAN's elastic constants, Slack's was typically off by a factor of 2.6, either way. The ground state's own program gives the stresses. Our own scripts fit the elastic constants to them, and apply the published formulas."}, "structure": {"cell": {"a": 2.874, "c": 14.46}, "sites": [["Li", "3a", 0, 0, 0], ["V", "3b", 0, 0, 0.5], ["O", "6c", 0, 0, 0.2452]], "relaxed_in": "r²SCAN+D3", "starting_structure": "a calculated one from the Materials Project"}, "values": {"longitudinal_sound_speed_of_a_polycrystal_in_km/s": 7.74, "shear_sound_speed_of_a_polycrystal_in_km/s": 4.59, "Debye_mean_of_the_sound_speeds_in_km/s": 5.05, "highest_sound_speed_in_any_direction_in_km/s": 8.34, "lowest_sound_speed_in_any_direction_in_km/s": 3.96, "acoustic_impedance_of_a_polycrystal_in_MRayl": 33.5, "Debye_temperature_from_the_elastic_constants_in_K": 734, "least_lattice_thermal_conductivity_at_300_K_by_Cahill's_model_in_W/(m_K)": 1.62, "lattice_thermal_conductivity_at_300_K_by_Slack's_formula_in_W/(m_K)": 39.7}, "notes_on_the_results": {"notes": ["Sound, from the elastic constants by the DFT code's r²SCAN+D3: in a polycrystal 7.74 km/s lengthwise and 4.59 in shear, from a bulk modulus of 138 GPa, a shear modulus of 91.2 GPa and a density of 4.33 g/cm³. Its acoustic impedance is 33.5 MRayl.", "The three waves' speeds in km/s are 8.32, 5.12 and 3.96 along a; 7.66, 4.00 and 4.00 along c. Over all directions they range from 3.96 to 8.34.", "Debye temperature: 734 K, from a mean speed of 5.05 km/s, which is over the single crystal's directions and weights the slowest waves most.", "Cahill's model gives 1.62 W/(m K) at 300 K for the conductivity that its lattice would have as a glass, which is roughly the least that it could have.", "Slack's formula gives 40 W/(m K) at 300 K, for 4 atoms in the primitive cell and a Grüneisen parameter of 1.40, which is only guessed from Poisson's ratio, 0.23. No scattering of phonons was calculated."]}, "run_times": {"this_calculation": ["r²SCAN+D3 relaxation in a fixed cell for the elastic constants, 9 runs (8 atoms, 4,368 k-points, spin-polarised): from 2.0 min (2 steps) to 18 min (4 steps) on 16 vCPUs, summing to 56 min."]}}